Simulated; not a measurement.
{"property": "capture of carriers at a defect's level", "host": "α-Al₂O₃", "formula": "Al2O3", "space_group": "R-3c", "defect": "an interstitial Fe", "symbol": "Fe_i", "level": "(+4/+3)", "series": ["Capture at the levels of Fe_i in α-Al₂O₃", "Capture at the (+4/+3) level of Fe_i in α-Al₂O₃, alone and with a neighbouring defect", "Capture at the (+4/+3) level of interstitials in α-Al₂O₃", "Capture at the (+4/+3) level of interstitial Fe, in several hosts"], "method": "Every value is calculated by DFT, and not measured, in our plane-wave PAW DFT code. Each is under its method's name: the screened hybrid HSE06; DD-r²SCAN, which is r²SCAN with a share of 1/ε∞ = 0.322 of unscreened exact exchange; the middle-range hybrid HISS; or plain r²SCAN, whose gap is too narrow. The cell has 190 sites, on r²SCAN's lattice, with one mean-value k-point and smooth cutoffs centred on 510 eV (HSE06 and HISS) and 540 eV (DD-r²SCAN and r²SCAN). Each charge's start came from a search of many sites, shapes and spins in r²SCAN and HSE06. HSE06 relaxed those starts. To find two states that a downhill path joins, one charge's structure is then given the other charge and relaxed. Each method relaxed both states at those spins, and followed each along the line through the minima, with closed shells kept unpolarised. Lower electronic states were searched for at both minima's structures, and not at the other points. The points take a looser SCF tolerance than the default, which moved a test's energy by under 0.2 meV. Where the carrier leaves its orbital on the defect, the difference of the two curves is extended as a straight line. Levels have Kumagai and Oba's correction (Phys. Rev. B 89, 195205), and count from that method's own band edges. The ions beyond the cell are added, as a second vibration that a point charge displaces, to the relaxation energies, Huang–Rhys factors, light, barriers and cross-sections. Cross-sections follow Alkauskas, Yan and Van de Walle (Phys. Rev. B 90, 075202), on each method's anharmonic curves. All take HSE06's electron–phonon coupling with the bands within 26 meV of the edge, uncorrected for the cell's charge, and a point charge's Sommerfeld factor at HSE06's harmonic mean mass. That analysis is by our own code. There is no spin–orbit coupling, dispersion term, vibrational entropy or narrowing of the gap by vibrations.", "lab_check": {"result": "This kind missed most of the marks that were set before it was compared with measurements. Only its levels passed. The figures are HSE06's, mostly for Si, Ge and GaN, and no gate oxide or silicon nitride was checked.", "levels": "Passed in HSE06 and DD-r²SCAN, and missed in the other two. 55 of 57 were found, and missed by 0.13 eV on average (10% of the gap), and by up to 0.67. DD-r²SCAN's missed by 0.13, HISS's by 0.18 and r²SCAN's by 0.28. Differences within a host missed by 0.14 eV, which is 90% of their mean size, though those over 0.2 eV had the right sign in 93% of pairs. The only three in oxides (Ga₂O₃ and ZnO) were all about 0.4 eV too shallow (34 to 71% of their depth). HSE06's gaps of GaN and AlN are 8% too narrow, and the other hybrids' 5 to 16% too wide. Oxides' gaps may be further off.", "relaxation_energies": "Missed. 20 were too large by 0.17 eV on average (53% of the measured mean), as an offset and not a factor, and the other hybrids' were larger still. In GaN about 0.07 eV of that comes from how the measured ones are defined. Changes within a host were good to 28%, and those over 0.1 eV had the right sign in 96% of pairs. Ten phonon energies were 37% too low, largely as they leave out the ions beyond the cell.", "light": "Missed. All 16 energies were too low, by 0.45 eV on average (17%; DD-r²SCAN's missed by 12% and HISS's by 11%) and by up to 1.3 in ZnO, though changes over 0.2 eV within a host all had the right sign. Ten widths in GaN were within 11% on average, but their order was unreliable.", "cross_sections": "Missed badly. 30 of 44 got a value. The 16 that release under three times their relaxation energy were off by a median factor of 10, and by up to 10⁵. The other 14 were off by a median factor of about 6,000, and by up to 10¹⁰ or more, nearly all too low, as were all 7 at attractive centres.", "barriers": "Missed. The cross-sections' own had a value for only 11, which missed by 0.02 eV on average, or as much as their size. Of the 16 classical barriers on the curves, 8 were under 0.1 eV, and the rest were 0.12 to 2.3 eV. So a high barrier or a small cross-section here doesn't show that the real capture is slow."}, "known_error": "A random sample, of 69 levels of 25 defects, was repeated in HSE06 in a cell about twice as large, at one k-point. In gaps over 2 eV the levels moved by 0.3% of the gap on average, the relaxation energies by 1.5% of their mean and the barriers by 5% of theirs. In narrower gaps those were 1.3%, 7% and 27%, the last mostly in a few cases. Cross-sections typically moved under twofold, but at worst by over 10⁵ (in Ge). By the later, fuller set of those repeats, about one in nine distances between the minima, and one in seven Huang–Rhys factors, moved by 10% or more. Searching 26 crossings in all coordinates changed their barriers by about 20% of their mean, and lowered 5 by over 0.1 eV. In a small cell, VASP's HSE06 repeated 172 sums of the two relaxation energies to 0.3% of their mean in the wider gaps, and to 0.5% in the narrower. In one more it ended in another electronic state, and was 55% higher. A barrier that rests on an extended curve is rough. Searching 47 defects again, with three times the random moves, found a state that was over 0.1 eV lower at 5 of their 154 stable charges (3%), all in oxides.", "definitions": "Q is the mass-weighted distance along the straight line from the higher charge's minimum (x = 0) to the lower's (x = 1). A charge's relaxation energy is its energy at the other's structure above its own minimum. Its phonon energy is from the cell's curvature along Q about that minimum, and its Huang–Rhys factor counts the phonons in its relaxation. A barrier on the curves is the least classical energy at which the two states meet, with the carrier at its band's edge. Tunnelling or a crossing off the line can make a real activation energy far lower, and a repulsive centre's field adds to it. Marcus's is (released − λ)²/4λ, for the mean relaxation energy λ, where the two are within twofold. A capture is inverted if it releases more than the final charge's relaxation energy. Light's energies are vertical ones, between the level and that band's edge. They're given where they lie in the gap and both charges keep the carrier on the defect, and don't show that it glows. A width is at half height, for a Gaussian. It takes one vibration along the line for all those in the cell, and so is narrower than they would give wherever soft and stiff ones both take part. A cross-section is for direct capture by many phonons alone, into one final structure, and is the coefficient over √(3kT/m), with the density-of-states mass. It leaves out capture through excited or hydrogen-like states, other vibrations, Auger capture and light, so a real one can be far larger. The carrier is taken to be in its band, though many oxides trap holes by themselves. A host's atom between the sites, with an empty site beside it, has sometimes just swung aside by about 1 Å, with its bonds whole. A small v is a vacancy.", "notes_with_values_in_HSE06_unless_they_name_another_method": ["Some of these results are doubtful; see the notes after them."], "band_gap_eV": {"HSE06": 8.11, "DD-r²SCAN": 10.15, "HISS": 9.45, "r²SCAN": 7.15}, "level_above_valence_band_eV": {"HSE06": 0.18, "DD-r²SCAN": 0.93, "HISS": 0.4, "r²SCAN": -0.18}, "distance_between_the_minima_u½Å": {"HSE06": 0.97, "DD-r²SCAN": 1.02, "HISS": 1.01, "r²SCAN": 0.92}, "longest_move_of_an_atom_Å": {"HSE06": 0.06, "DD-r²SCAN": 0.06, "HISS": 0.07, "r²SCAN": 0.06}, "part_of_each_relaxation_energy_from_ions_beyond_the_cell_eV": 0.39, "states": [{"charge": 4, "net_spin_μB": 2, "structure_in_HSE06": "One Fe lies between the sites, with 6 O at 1.84 Å and 2 Al at 2.31 Å.", "relaxation_energy_eV": {"HSE06": 0.98, "DD-r²SCAN": 1.06, "HISS": 1.05, "r²SCAN": 0.88}, "phonon_energy_meV": {"HSE06": 72, "DD-r²SCAN": 74, "HISS": 74, "r²SCAN": 71}, "Huang_Rhys_factor": {"HSE06": 12.0, "DD-r²SCAN": 13.0, "HISS": 13.0, "r²SCAN": 11.0}}, {"charge": 3, "net_spin_μB": 1, "structure_in_HSE06": "One Fe lies between the sites, with 6 O at 1.88 to 1.89 Å and 2 Al at 2.27 Å.", "relaxation_energy_eV": {"HSE06": 1.01, "DD-r²SCAN": 1.09, "HISS": 1.09, "r²SCAN": 0.94}, "phonon_energy_meV": {"HSE06": 74, "DD-r²SCAN": 75, "HISS": 76, "r²SCAN": 74}, "Huang_Rhys_factor": {"HSE06": 12.0, "DD-r²SCAN": 13.0, "HISS": 13.0, "r²SCAN": 11.0}}], "electron_capture": {"reaction": "Fe_i(+4) + e⁻ → Fe_i(+3)", "centre": "attractive", "energy_released_eV": {"HSE06": 7.94, "DD-r²SCAN": 9.22, "HISS": 9.04, "r²SCAN": 7.34}, "barrier_on_the_curves_eV": {"HSE06": "over 2.5", "DD-r²SCAN": "over 2.5", "HISS": "over 2.5", "r²SCAN": "over 2.5"}, "Marcus's_barrier_eV": {"HSE06": "over 2.5", "DD-r²SCAN": "over 2.5", "HISS": "over 2.5", "r²SCAN": "over 2.5"}, "emitted_light_eV": {"HSE06": 6.92, "DD-r²SCAN": 8.12, "HISS": 7.96, "r²SCAN": 6.39}, "its_width_at_0_K_eV": {"HSE06": 0.7, "DD-r²SCAN": 0.73, "HISS": 0.73, "r²SCAN": 0.68}, "doubts_on_the_cross_section": "In HSE06 the capture releases over three times its relaxation energy, where one vibration gives far too little, and other routes usually take over. The coupling along the line is very weak, as it is where symmetry forbids it, so other vibrations, or a band just past the edge, may carry the capture. An attractive centre often captures much faster through its hydrogen-like states.", "direct_multiphonon_cross_section_at_300_K_cm²": {"HSE06": "under 1e-24", "DD-r²SCAN": "under 1e-24", "HISS": "under 1e-24", "r²SCAN": "under 1e-24"}, "in_HSE06": {"coupling_eV_per_u½Å": 0.0003, "coupling_taken_at": "Fe_i(+3)", "Sommerfeld_factor_at_300_K": 40.0}}, "hole_capture": {"reaction": "Fe_i(+3) + h⁺ → Fe_i(+4)", "centre": "repulsive", "energy_released_eV": {"HSE06": 0.18, "DD-r²SCAN": 0.93, "HISS": 0.4, "r²SCAN": -0.18}, "barrier_on_the_curves_eV": {"DD-r²SCAN": 0.0}, "Marcus's_barrier_eV": {"HSE06": 0.17, "DD-r²SCAN": 0.0, "HISS": 0.1, "r²SCAN": 0.33}, "absorbed_light_that_frees_the_carrier_eV": {"HSE06": 1.19, "DD-r²SCAN": 2.03, "HISS": 1.49, "r²SCAN": 0.76}, "doubts_on_the_cross_section": "The coupling along the line is very weak, as it is where symmetry forbids it, so other vibrations, or a band just past the edge, may carry the capture. A point charge overstates the repulsion of so heavy or weakly screened a carrier.", "direct_multiphonon_cross_section_at_300_K_cm²": {"HSE06": "under 1e-24", "DD-r²SCAN": "under 1e-24", "HISS": "under 1e-24", "r²SCAN": "under 1e-24"}, "in_HSE06": {"coupling_eV_per_u½Å": 0.0001, "coupling_taken_at": "Fe_i(+4)", "Sommerfeld_factor_at_300_K": 5e-08}}, "agreement_between_methods": {"the_level_lies": {"in the gap's lower half": "HSE06, DD-r²SCAN and HISS", "outside the gap": "r²SCAN"}, "the_lower_barrier_on_the_curves_is": {"the hole's": "HSE06, DD-r²SCAN, HISS and r²SCAN"}, "the_electron's_capture_is": {"inverted": "HSE06, DD-r²SCAN, HISS and r²SCAN"}, "the_hole's_capture_is": {"not inverted": "HSE06, DD-r²SCAN, HISS and r²SCAN"}, "range_of_λ_among_the_hybrids_as_percent_of_its_mean": 8}, "atoms_in_HSE06": {"orbital_that_takes_the_carrier": "By Löwdin's projections at x = 0.5 and one k-point, which can make like atoms differ, it has 82% on Fe1 (mostly d), and 0% on the half of the atoms that is furthest from the defect.", "bonds_and_near_distances_that_change_most_Å_from_+4_to_+3": ["O3–Al8 2.236 → 2.139", "O2–Al5 2.235 → 2.139", "O5–Al7 2.236 → 2.148", "O4–Al4 2.235 → 2.148", "O1–Al6 2.236 → 2.154", "O6–Al3 2.235 → 2.154"], "columns": "atom | place at x = 0, in Å from the defect's middle | move to x = 1, in Å | moments at x = 0 and 1, in μB | Bader charges likewise", "nearest_atoms": ["Fe1 | 0.00 0.00 0.00 | 0.00 0.00 0.00 | 1.83 0.93 | 1.74 1.48", "O1 | -1.51 0.00 -1.04 | -0.04 -0.03 -0.02 | 0.02 0.01 | -1.47 -1.55", "O2 | -0.76 1.31 1.04 | -0.05 0.03 0.02 | 0.02 0.00 | -1.47 -1.56", "O3 | 0.76 -1.31 -1.04 | 0.05 -0.03 -0.02 | 0.02 0.00 | -1.47 -1.56", "O4 | -0.75 -1.31 1.04 | 0.01 -0.05 0.02 | 0.02 0.01 | -1.47 -1.56", "O5 | 0.75 1.31 -1.04 | -0.01 0.05 -0.02 | 0.02 0.01 | -1.47 -1.56", "O6 | 1.51 0.00 1.04 | 0.04 0.03 0.02 | 0.02 0.01 | -1.47 -1.55", "Al1 | 0.00 0.00 -2.31 | 0.00 0.00 0.04 | 0.01 0.00 | 2.58 2.58", "Al2 | 0.00 0.00 2.31 | 0.00 0.00 -0.04 | 0.01 0.00 | 2.58 2.58", "Al3 | 2.43 1.45 2.48 | -0.01 -0.02 -0.03 | 0.00 0.00 | 2.59 2.59", "Al4 | 0.04 -2.83 2.48 | -0.01 0.02 -0.03 | 0.00 0.00 | 2.59 2.59", "Al5 | -2.47 1.38 2.48 | 0.03 0.00 -0.03 | 0.00 0.00 | 2.59 2.59", "Al6 | -2.43 -1.45 -2.48 | 0.01 0.02 0.03 | 0.00 0.00 | 2.59 2.59", "Al7 | -0.04 2.83 -2.48 | 0.01 -0.02 0.03 | 0.00 0.00 | 2.59 2.59", "Al8 | 2.47 -1.38 -2.48 | -0.03 0.00 0.03 | 0.00 0.00 | 2.59 2.59"]}, "curves_in_HSE06": {"columns": "x | Q in u½Å | the cell's energy in eV above its own minimum, of Fe_i(+4) | of Fe_i(+3). Brackets mark a point that the curve leaves out, as one charge's electrons are changing their state there or before it, and a dash one that wasn't obtained.", "points": ["-2.07 | -2.01 | 2.603 | 5.816", "-1.52 | -1.48 | 1.403 | 3.930", "-1.00 | -0.97 | 0.602 | 2.471", "-0.49 | -0.47 | 0.142 | 1.365", "0.00 | 0.00 | 0.000 | 0.618", "0.25 | 0.24 | 0.037 | 0.348", "0.50 | 0.49 | 0.147 | 0.155", "0.75 | 0.73 | 0.330 | 0.039", "1.00 | 0.97 | 0.585 | 0.000", "1.48 | 1.44 | 1.261 | 0.141", "1.98 | 1.93 | 2.237 | 0.601", "2.50 | 2.43 | (2.911) | 1.402", "3.04 | 2.95 | (3.943) | 2.602"]}, "host_crystal": {"primitive_cell_Å": ["-4.7596 0.0000 0.0000", "2.3798 -4.1219 0.0000", "-2.3798 1.3740 4.3321"], "supercell_matrix": [[-2, -3, -1], [0, 2, -1], [3, 0, -1]], "nearest_image_Å": 12.7, "means_over_directions_in_r²SCAN": {"optical_permittivity": 3.1, "static_permittivity": 10.1, "mean_longitudinal_optical_phonon_meV": 108}, "masses_of_one_band_and_valley_in_HSE06": {"electron": {"density_of_states": 0.38, "harmonic_mean": 0.38}, "hole": {"density_of_states": 2.1, "harmonic_mean": 0.9}}}, "notes_on_the_results": {"notes_with_values_in_HSE06_unless_they_name_another_method": ["In HSE06, DD-r²SCAN, HISS and r²SCAN the charge correction of Fe_i(+4) is large or fits poorly, so the level is less sure.", "In r²SCAN the level lies outside the gap, so one of the two charges would give up its carrier to a band."]}, "run_times": ["HSE06 relaxation and search for lower electronic states in our DFT code, 3 runs (191 atoms): 34 to 59 s each on one H100.", "HSE06 in our DFT code: both charges' relaxations, the points of both curves, and the searches for lower electronic states (191 atoms): 313 s on one H100.", "HSE06 relaxation of the perfect supercell, and band edges in the primitive cell, in our DFT code (190 atoms): 22 s on one H200.", "HSE06 electron–phonon couplings with the band edges in our DFT code (191 atoms): 166 s on one H100.", "DD-r²SCAN in our DFT code: both charges' relaxations, the points of both curves, and the searches for lower electronic states (191 atoms): 526 s on one H100.", "DD-r²SCAN relaxation of the perfect supercell, and band edges in the primitive cell, in our DFT code (190 atoms): 14 s on one H200.", "HISS in our DFT code: both charges' relaxations, the points of both curves, and the searches for lower electronic states (191 atoms): 438 s on one H100.", "HISS relaxation of the perfect supercell, and band edges in the primitive cell, in our DFT code (190 atoms): 28 s on one H200.", "r²SCAN in our DFT code: both charges' relaxations, the points of both curves, and the searches for lower electronic states (191 atoms): 1,364 s on 32 vCPUs (AMD EPYC 9755).", "r²SCAN relaxation of the perfect supercell, and band edges in the primitive cell, in our DFT code (190 atoms): 12 s on 32 vCPUs (AMD EPYC)."]}